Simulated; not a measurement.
{"formula": "BaMnF5", "space_group": "P2_12_12_1", "property": "Raman spectrum", "method": {"name": "harmonic modes at Γ, from force constants by displacements in r²SCAN+U, and Born charges and Raman tensors by perturbation theory in PBEsol, with Placzek's formula for a powder's areas at 532 nm and 300 K, off resonance", "program": "The DFT code, with our own scripts for the modes, their symmetries and their areas", "known_error": "In our tests on 11 magnets with a gap, ten of them with a U, half of 62 measured Raman lines were met within 1.2%, and nine in ten within 3.8%."}, "notes": ["Strongest means of largest area. Widths aren't calculated, and a narrow line may stand taller.", "At third order the DFT code takes a magnet only in a GGA without a U, whose gap is usually far too narrow, and the response may then be several times too large. So the lines' areas, the permittivity and any longitudinal frequency are unsettled, and nothing that rests on them counts as a value.", "Only a few kinds of bond are examined in naming a mode's motion, so it may also stretch others.", "Scattering by magnons is left out.", "The remaining notes are on the crystal's structure and ground state.", "In our tests on five chlorides and bromides, the gap in r²SCAN with a U was up to 1.5 eV too narrow. We have tested no fluoride, whose gap may be several eV too narrow.", "r²SCAN+U can choose the wrong magnetic order, or give one to a crystal that really has none."], "caution": "Some of these results are doubtful; see the notes after them.", "values": {"lines_allowed_by_symmetry": 81, "strongest_line_cm-1": null, "strongest_line_percent_of_area": null, "strongest_line_efficiency_1e-9_per_cm_per_sr": null, "total_efficiency_1e-9_per_cm_per_sr": null, "lines": [{"frequency_cm-1": 33, "symmetry": "A", "area_percent_of_strongest": null, "kinetic_energy_and_motion": "Ba 42%, F 35%, Mn 23%"}, {"frequency_cm-1": 46, "symmetry": "A", "area_percent_of_strongest": null, "kinetic_energy_and_motion": "Ba 64%, F 25%"}, {"frequency_cm-1": 50, "symmetry": "B1", "area_percent_of_strongest": null, "kinetic_energy_and_motion": "Ba 79%, F 17%"}, {"frequency_cm-1": 60, "symmetry": "B2", "area_percent_of_strongest": null, "kinetic_energy_and_motion": "Ba 66%, F 28%"}, {"frequency_cm-1": 60, "symmetry": "B1", "area_percent_of_strongest": null, "kinetic_energy_and_motion": "Ba 41%, F 34%, Mn 25%"}, {"frequency_cm-1": 79, "symmetry": "A", "area_percent_of_strongest": null, "kinetic_energy_and_motion": "Ba 50%, F 46%"}, {"frequency_cm-1": 81, "symmetry": "B3", "area_percent_of_strongest": null, "kinetic_energy_and_motion": "Ba 63%, F 24%"}, {"frequency_cm-1": 88, "symmetry": "B3", "area_percent_of_strongest": null, "kinetic_energy_and_motion": "Ba 47%, F 39%"}, {"frequency_cm-1": 92, "symmetry": "B2", "area_percent_of_strongest": null, "kinetic_energy_and_motion": "Ba 86%"}, {"frequency_cm-1": 92, "symmetry": "A", "area_percent_of_strongest": null, "kinetic_energy_and_motion": "F 67%, Ba 26%"}, {"frequency_cm-1": 99, "symmetry": "B3", "area_percent_of_strongest": null, "kinetic_energy_and_motion": "Ba 63%, F 31%"}, {"frequency_cm-1": 103, "symmetry": "A", "area_percent_of_strongest": null, "kinetic_energy_and_motion": "Ba 53%, F 31%, Mn 16%"}, {"frequency_cm-1": 106, "symmetry": "B2", "area_percent_of_strongest": null, "kinetic_energy_and_motion": "Ba 47%, F 39%"}, {"frequency_cm-1": 107, "symmetry": "B1", "area_percent_of_strongest": null, "kinetic_energy_and_motion": "F 46%, Ba 45%"}, {"frequency_cm-1": 107, "symmetry": "B3", "area_percent_of_strongest": null, "kinetic_energy_and_motion": "F 81%"}, {"frequency_cm-1": 109, "symmetry": "B2", "area_percent_of_strongest": null, "kinetic_energy_and_motion": "F 62%, Ba 30%"}, {"frequency_cm-1": 110, "symmetry": "A", "area_percent_of_strongest": null, "kinetic_energy_and_motion": "F 76%, Ba 24%"}, {"frequency_cm-1": 112, "symmetry": "B1", "area_percent_of_strongest": null, "kinetic_energy_and_motion": "F 62%, Ba 25%"}, {"frequency_cm-1": 118, "symmetry": "B3", "area_percent_of_strongest": null, "kinetic_energy_and_motion": "F 72%, Ba 19%"}, {"frequency_cm-1": 120, "symmetry": "B1", "area_percent_of_strongest": null, "kinetic_energy_and_motion": "F 66%, Ba 27%"}, {"frequency_cm-1": 122, "symmetry": "A", "area_percent_of_strongest": null, "kinetic_energy_and_motion": "F 53%, Ba 31%, Mn 16%"}, {"frequency_cm-1": 125, "symmetry": "B3", "area_percent_of_strongest": null, "kinetic_energy_and_motion": "F 70%, Ba 29%"}, {"frequency_cm-1": 125, "symmetry": "B2", "area_percent_of_strongest": null, "kinetic_energy_and_motion": "F 57%, Mn 34%"}, {"frequency_cm-1": 129, "symmetry": "B2", "area_percent_of_strongest": null, "kinetic_energy_and_motion": "F 95%"}, {"frequency_cm-1": 133, "symmetry": "B1", "area_percent_of_strongest": null, "kinetic_energy_and_motion": "F 80%, Ba 16%"}, {"frequency_cm-1": 148, "symmetry": "B1", "area_percent_of_strongest": null, "kinetic_energy_and_motion": "F 78%, Ba 16%"}, {"frequency_cm-1": 158, "symmetry": "B3", "area_percent_of_strongest": null, "kinetic_energy_and_motion": "F 82%, Mn 17%"}, {"frequency_cm-1": 160, "symmetry": "B2", "area_percent_of_strongest": null, "kinetic_energy_and_motion": "F 89%"}, {"frequency_cm-1": 163, "symmetry": "B3", "area_percent_of_strongest": null, "kinetic_energy_and_motion": "F 76%, Mn 15%"}, {"frequency_cm-1": 165, "symmetry": "A", "area_percent_of_strongest": null, "kinetic_energy_and_motion": "F 75%, Mn 20%"}, {"frequency_cm-1": 168, "symmetry": "B2", "area_percent_of_strongest": null, "kinetic_energy_and_motion": "F 74%, Mn 23%"}, {"frequency_cm-1": 174, "symmetry": "A", "area_percent_of_strongest": null, "kinetic_energy_and_motion": "F 92%"}, {"frequency_cm-1": 174, "symmetry": "B1", "area_percent_of_strongest": null, "kinetic_energy_and_motion": "F 86%"}, {"frequency_cm-1": 199, "symmetry": "B1", "area_percent_of_strongest": null, "kinetic_energy_and_motion": "F 98%"}, {"frequency_cm-1": 206, "symmetry": "B2", "area_percent_of_strongest": null, "kinetic_energy_and_motion": "F 99%"}, {"frequency_cm-1": 213, "symmetry": "B3", "area_percent_of_strongest": null, "kinetic_energy_and_motion": "F 92%"}, {"frequency_cm-1": 214, "symmetry": "A", "area_percent_of_strongest": null, "kinetic_energy_and_motion": "F 87%"}, {"frequency_cm-1": 217, "symmetry": "A", "area_percent_of_strongest": null, "kinetic_energy_and_motion": "F 95%"}, {"frequency_cm-1": 222, "symmetry": "B3", "area_percent_of_strongest": null, "kinetic_energy_and_motion": "F 84%"}, {"frequency_cm-1": 228, "symmetry": "B2", "area_percent_of_strongest": null, "kinetic_energy_and_motion": "F 97%"}, {"frequency_cm-1": 230, "symmetry": "A", "area_percent_of_strongest": null, "kinetic_energy_and_motion": "F 90%"}, {"frequency_cm-1": 236, "symmetry": "B1", "area_percent_of_strongest": null, "kinetic_energy_and_motion": "F 95%"}, {"frequency_cm-1": 244, "symmetry": "B3", "area_percent_of_strongest": null, "kinetic_energy_and_motion": "F 70%, Mn 28%"}, {"frequency_cm-1": 246, "symmetry": "B2", "area_percent_of_strongest": null, "kinetic_energy_and_motion": "F 99%"}, {"frequency_cm-1": 255, "symmetry": "A", "area_percent_of_strongest": null, "kinetic_energy_and_motion": "F 84%, Mn 16%"}, {"frequency_cm-1": 257, "symmetry": "B1", "area_percent_of_strongest": null, "kinetic_energy_and_motion": "F 92%"}, {"frequency_cm-1": 261, "symmetry": "B1", "area_percent_of_strongest": null, "kinetic_energy_and_motion": "F 64%, Mn 35%"}, {"frequency_cm-1": 262, "symmetry": "B2", "area_percent_of_strongest": null, "kinetic_energy_and_motion": "F 74%, Mn 24%"}, {"frequency_cm-1": 264, "symmetry": "B3", "area_percent_of_strongest": null, "kinetic_energy_and_motion": "F 95%"}, {"frequency_cm-1": 275, "symmetry": "A", "area_percent_of_strongest": null, "kinetic_energy_and_motion": "F 80%, Mn 19%"}, {"frequency_cm-1": 283, "symmetry": "B3", "area_percent_of_strongest": null, "kinetic_energy_and_motion": "F 81%, Mn 17%"}, {"frequency_cm-1": 284, "symmetry": "B1", "area_percent_of_strongest": null, "kinetic_energy_and_motion": "F 71%, Mn 29%"}, {"frequency_cm-1": 290, "symmetry": "B2", "area_percent_of_strongest": null, "kinetic_energy_and_motion": "F 78%, Mn 21%"}, {"frequency_cm-1": 302, "symmetry": "A", "area_percent_of_strongest": null, "kinetic_energy_and_motion": "F 94%"}, {"frequency_cm-1": 305, "symmetry": "B2", "area_percent_of_strongest": null, "kinetic_energy_and_motion": "F 84%, Mn 16%"}, {"frequency_cm-1": 306, "symmetry": "B3", "area_percent_of_strongest": null, "kinetic_energy_and_motion": "F 92%"}, {"frequency_cm-1": 310, "symmetry": "B1", "area_percent_of_strongest": null, "kinetic_energy_and_motion": "F 82%, Mn 17%"}, {"frequency_cm-1": 318, "symmetry": "A", "area_percent_of_strongest": null, "kinetic_energy_and_motion": "F 75%, Mn 25%"}, {"frequency_cm-1": 325, "symmetry": "B1", "area_percent_of_strongest": null, "kinetic_energy_and_motion": "F 93%"}, {"frequency_cm-1": 329, "symmetry": "B3", "area_percent_of_strongest": null, "kinetic_energy_and_motion": "F 84%"}, {"frequency_cm-1": 333, "symmetry": "B2", "area_percent_of_strongest": null, "kinetic_energy_and_motion": "F 91%"}, {"frequency_cm-1": 356, "symmetry": "A", "area_percent_of_strongest": null, "kinetic_energy_and_motion": "F 79%, Mn 21%; stretches Mn–F"}, {"frequency_cm-1": 359, "symmetry": "B2", "area_percent_of_strongest": null, "kinetic_energy_and_motion": "F 80%, Mn 20%; stretches Mn–F"}, {"frequency_cm-1": 370, "symmetry": "B1", "area_percent_of_strongest": null, "kinetic_energy_and_motion": "F 86%; stretches Mn–F"}, {"frequency_cm-1": 378, "symmetry": "B3", "area_percent_of_strongest": null, "kinetic_energy_and_motion": "F 79%, Mn 20%; stretches Mn–F"}, {"frequency_cm-1": 382, "symmetry": "B2", "area_percent_of_strongest": null, "kinetic_energy_and_motion": "F 95%; stretches Mn–F"}, {"frequency_cm-1": 383, "symmetry": "A", "area_percent_of_strongest": null, "kinetic_energy_and_motion": "F 99%; stretches Mn–F"}, {"frequency_cm-1": 392, "symmetry": "B1", "area_percent_of_strongest": null, "kinetic_energy_and_motion": "F 99%; stretches Mn–F"}, {"frequency_cm-1": 394, "symmetry": "B3", "area_percent_of_strongest": null, "kinetic_energy_and_motion": "F 99%; stretches Mn–F"}, {"frequency_cm-1": 511, "symmetry": "A", "area_percent_of_strongest": null, "kinetic_energy_and_motion": "F 90%; stretches Mn–F"}, {"frequency_cm-1": 512, "symmetry": "B3", "area_percent_of_strongest": null, "kinetic_energy_and_motion": "F 93%; stretches Mn–F"}, {"frequency_cm-1": 530, "symmetry": "B1", "area_percent_of_strongest": null, "kinetic_energy_and_motion": "F 92%; stretches Mn–F"}, {"frequency_cm-1": 542, "symmetry": "B2", "area_percent_of_strongest": null, "kinetic_energy_and_motion": "F 99%; stretches Mn–F"}, {"frequency_cm-1": 566, "symmetry": "B2", "area_percent_of_strongest": null, "kinetic_energy_and_motion": "F 59%, Mn 41%; stretches Mn–F"}, {"frequency_cm-1": 571, "symmetry": "B1", "area_percent_of_strongest": null, "kinetic_energy_and_motion": "F 61%, Mn 39%; stretches Mn–F"}, {"frequency_cm-1": 578, "symmetry": "A", "area_percent_of_strongest": null, "kinetic_energy_and_motion": "F 68%, Mn 32%; stretches Mn–F"}, {"frequency_cm-1": 580, "symmetry": "B3", "area_percent_of_strongest": null, "kinetic_energy_and_motion": "F 66%, Mn 34%; stretches Mn–F"}, {"frequency_cm-1": 590, "symmetry": "B1", "area_percent_of_strongest": null, "kinetic_energy_and_motion": "F 64%, Mn 36%; stretches Mn–F"}, {"frequency_cm-1": 599, "symmetry": "A", "area_percent_of_strongest": null, "kinetic_energy_and_motion": "F 58%, Mn 42%; stretches Mn–F"}, {"frequency_cm-1": 600, "symmetry": "B3", "area_percent_of_strongest": null, "kinetic_energy_and_motion": "F 57%, Mn 43%; stretches Mn–F"}, {"frequency_cm-1": 642, "symmetry": "B2", "area_percent_of_strongest": null, "kinetic_energy_and_motion": "F 59%, Mn 41%; stretches Mn–F"}], "optical_modes_by_where_symmetry_allows_them": {"Raman": "21A", "Raman and infrared": "20B1 + 20B2 + 20B3"}, "mean_electronic_permittivity_in_PBEsol": null}, "structure": {"cell": {"a": 4.836, "b": 5.82, "c": 14.148}, "sites": [["Ba", "4a", 0.2362, 0.1301, 0.1617], ["Mn", "4a", 0.1568, 0.114, 0.4159], ["F", "4a", -0.0012, 0.8857, 0.4874], ["F", "4a", 0.0533, 0.8755, 0.003], ["F", "4a", 0.1463, 0.615, 0.1651], ["F", "4a", 0.1942, 0.1293, 0.8226], ["F", "4a", 0.2047, 0.6465, 0.8416]], "relaxed_in": "r²SCAN+U (U = 1.7 eV on Mn)", "starting_structure": "a measured one from the Crystallography Open Database"}, "ground_state": {"method": "r²SCAN+U", "program": "dft", "energy_above_hull_meV_per_atom": 0, "magnetic_order": "ferromagnetic", "kind_of_order_is_decided_in_this_method": false}, "notes_on_the_results": {"notes": ["Those differ slightly, which adds to the error of any difference between the runs, and can by itself fail a check.", "Its lines under 50 cm⁻¹ aren't counted among the strongest, in the shares or in the efficiencies. They lie close to the laser's own line, and their areas go nearly as the inverse square of an unsure frequency. As calculated, and in percent of the strongest line above 50 cm⁻¹, those areas are 3 at 33 and 4 at 46 cm⁻¹.", "By the unsettled areas, the line of largest area above 50 cm⁻¹, at 356 cm⁻¹ and of symmetry A, has an efficiency of 3888 × 10⁻⁹ per cm and steradian, and 17% of the area of all the transverse lines above 50 cm⁻¹. Together, they have 23400 × 10⁻⁹ per cm and steradian.", "The line at 511 cm⁻¹ is 88% as strong as the strongest, so a small error could make them change places.", "In the vibration at 356 cm⁻¹, with the largest move of an atom taken as 0.1 Å, the first-order changes of length include −0.05 to +0.13 Å for Mn–F (1.84 to 2.16 Å long, and changing most at 2.07) and −0.07 to +0.02 Å for Ba–F (2.63 to 3.07 Å long, and changing most at 2.63).", "For the three strongest lines above 50 cm⁻¹ by the unsettled areas, the sites with at least 15% of the kinetic energy are: F4 (60%) and Mn (21%) in the A line at 356 cm⁻¹; F5 (36%) and F2 (35%) in the A line at 511 cm⁻¹; F2 (28%), F5 (27%) and F3 (26%) in the B2 line at 542 cm⁻¹. An element's sites are numbered in the structure's order.", "With a least direct gap of only 0.85 eV in PBEsol, the Raman strengths are rough, and in our test a gap of 1.2 eV gave ZnO the wrong strongest line. They grow fast as a gap narrows, so any error in the gap shows in them, and a laser of 2.33 eV that is near the real gap, or above it, gives other strengths, by resonance.", "Polar modes are given at their transverse frequencies, with only the Raman area that is scattered within about 15 cm⁻¹ of those. Their longitudinal and oblique waves scatter at other frequencies, up to 662 cm⁻¹, and are left out of the lines, the total and the shares.", "A separate calculation of its harmonic spectrum, by frozen waves, found no imaginary mode at its own wavevectors.", "The remaining notes are on the crystal's structure and ground state.", "The magnetic order is undecided, since the lowest states are too close to rank with confidence.", "The gap depends on the order: in r²SCAN+U and on the same k-points, another state, with opposed spins and no net moment, has a gap that is 0.11 eV wider."]}, "run_times": {"this_property": ["r²SCAN+U finite-difference Γ-point phonons with their ground state (28 atoms, 40 k-points, spin-polarised): 30 min on 16 vCPUs (AMD EPYC).", "PBEsol single point (28 atoms, 24 k-points, spin-polarised): 54 s on 4 vCPUs (Intel Xeon).", "PBEsol DFPT Raman tensors and χ⁽²⁾ with their ground state (28 atoms, 40 k-points, 48-point k-mesh for the field's response in a reduced basis, spin-polarised): 13 min on 16 vCPUs (AMD EPYC).", "PBEsol single point, 2 runs (28 atoms, spin-polarised): 59 s (24 k-points) and 2.7 min (40 k-points) on 4 vCPUs (Intel Xeon).", "PBEsol single point (28 atoms, 100 k-points, spin-polarised): 31 s on 16 vCPUs (AMD EPYC).", "PBEsol DFPT permittivity and Born charges with their ground state (28 atoms, 40 k-points, 160-point k-mesh for the field's response in a reduced basis, spin-polarised): 9.5 min on 16 vCPUs (Intel Xeon).", "PBEsol single point with band energies, 2 runs (28 atoms, 100 k-points, spin-polarised): 34 s (bands at 11 k-points) and 3.4 min (bands at 86 k-points) on 16 vCPUs.", "Together these used 16 vCPU-hours."]}}